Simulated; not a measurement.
{"formula": "LuCu5", "space_group": "F-43m", "property": "surface energy and work function", "of": {"face": "(1 0 0)", "terminations": ["half a plane of Cu, with Cu at 0.87 Å beneath it as cut", "half a plane of Cu, with Lu at 0.86 Å beneath it as cut"]}, "method": {"name": "r²SCAN on a slab", "program": "our DFT code", "known_error": "In our r²SCAN tests, work functions were 0.2 eV too low on average and up to 0.7 (37 faces of 16 crystals), and five elements' mean surface energies within 21% of measurement; compounds' are untested."}, "notes": ["The surface stress is rough: in our test on one face of a metal, it went from 0.8 to 1.9 N/m with the mesh and the thickness.", "The cut leaves half of one plane on each side, and a face that ends in a whole plane can have very different values.", "The cut breaks 37.7 Cu–Cu (2.42 to 2.86 Å) and 29.4 Lu–Cu (2.86 to 2.99 Å) bonds per nm², for the two new faces together.", "The slab's two sides differ, so its energy and stress are their means, and any pair of numbers is in the order of the terminations.", "The slab is bare and stoichiometric. A learned potential (PET-OMat) chose its cut and starting positions, from which r²SCAN relaxed it, with its middle held. A reconstruction may have been missed, and no other thickness was tried."], "values": {"mean_surface_energy_J_per_m2": 1.65, "work_function_eV": [4.25, 3.82], "mean_tensile_surface_stress_averaged_over_directions_N_per_m": 1.2, "outer_atoms_move_out_from_slab_middle_A": [{"Cu": -0.14}, {"Cu": -0.11}]}, "structure": {"cell": {"a": 6.906}, "sites": [["Lu", "4a", 0, 0, 0], ["Cu", "4c", 0.25, 0.25, 0.25], ["Cu", "16e", 0.624, 0.624, 0.624]], "relaxed_in": "r²SCAN", "starting_structure": "a calculated one from the Materials Project", "slab": {"atoms": 60, "thickness_A": 17.3, "surface_cell": {"a": 4.88, "b": 9.77, "gamma": 90.0}}}, "ground_state": {"method": "r²SCAN", "program": "our DFT code", "energy_above_hull_meV_per_atom": 0, "magnetic_order": "none"}, "notes_on_the_results": {"notes": ["Another cut of this face gives 1.62 J/m², as the mean of its two sides.", "Another cut of this face gives 1.6 J/m².", "The remaining notes are on the crystal's structure and ground state.", "An estimate puts this formula's other structure higher. It rests on a stored DFT result in VASP's r²SCAN, shifted by a fit to the scale of our DFT code's r²SCAN. Only the shift depends on a structure that a learned potential relaxed."]}, "run_times": {"this_property": ["The learned potential PET-OMat, first guess at the structure, which DFT may not use (6 atoms): 11 s on 4 vCPUs (AMD EPYC).", "The learned potential PET-OMat, screening and relaxations of candidate slabs, 3 runs (at most 112 atoms): from 43 s (1 face) to 2.8 min (7 faces) on 16 vCPUs (AMD EPYC), summing to 4.3 min.", "Our DFT code, r²SCAN relaxation in a fixed cell, 7 runs (cell with vacuum): from 15 s (24 atoms, 64 k-points, 4 steps) to 5.2 min (60 atoms, 32 k-points, 4 steps) on 16 vCPUs, summing to 13 min.", "Our DFT code, r²SCAN single point, 9 runs: from 16 s (24 atoms, 144 k-points, cell with vacuum) to 5.1 min (60 atoms, 72 k-points, cell with vacuum) on 16 vCPUs, summing to 13 min.", "Our DFT code, r²SCAN single point, 3 runs (6 atoms): from 2.4 min (2,448 k-points) to 4.5 min (2,592 k-points) on 4 vCPUs (Intel Xeon), summing to 9.6 min.", "Together these used 8.6 vCPU-hours.", "These runs were for 7 cuts of its faces together."]}}